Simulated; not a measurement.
{"formula": "HfAs", "space_group": "P6_3/mmc", "property": "shifts of the vibrations at Γ with pressure", "method": {"name": "harmonic modes at Γ, from force constants by perturbation theory in r²SCAN, in cells with 2% less and more volume, with the shape and atoms relaxed", "program": "The DFT code, with our own scripts for the modes and their slopes", "known_error": "In our only test on a metal, Sb, the slope was nearly twice the measured one, while in 14 insulators without moments, half of 62 measured slopes, all under 10 cm⁻¹ per GPa, were met within 0.4."}, "notes": ["A Grüneisen parameter is −d ln ν/d ln V, and a slope is that times the frequency over the bulk modulus, both at zero pressure and 0 K.", "In our tests, two codes' Grüneisen parameters differed by up to 0.15 for lines above 170 cm⁻¹, and mostly by up to 0.4 for those from 90 to 150, and none under 90 was compared. For a line near 90 cm⁻¹ that pressure softens fast, they were −5.9 and −4.4.", "In our tests on 20 non-magnetic metals in r²SCAN, 1.5 times the k-points along each axis changed the highest line's Grüneisen parameter by 3% or less in 18, and by 10 and 14% in the other two.", "The k-points can move a metal's low modes far: in our tests a denser mesh raised one by half in one metal, and made a large imaginary one real in another.", "The values leave out spin–orbit coupling."], "caution": "Some of these results are doubtful; see the notes after them.", "structure": {"cell": {"a": 3.793, "c": 12.684}, "sites": [["Hf", "4f", "1/3", "2/3", 0.6172], ["As", "2a", 0, 0, 0], ["As", "2c", "1/3", "2/3", 0.25]], "relaxed_in": "r²SCAN", "starting_structure": "a calculated one from the Materials Project"}, "values": {"highest_mode_slope_cm-1_per_GPa": 2.9, "highest_mode_gruneisen_parameter": 1.55, "least_gruneisen_parameter_of_modes_from_50_cm-1": 1.39, "modes": [{"frequency_cm-1": 76, "symmetry": "E2u", "allowed_in": "neither Raman nor infrared", "gruneisen_parameter": 1.7, "slope_cm-1_per_GPa": 1.0, "kinetic_energy_and_motion": "Hf 81%, As 19%"}, {"frequency_cm-1": 86, "symmetry": "E2g", "allowed_in": "Raman", "gruneisen_parameter": 1.9, "slope_cm-1_per_GPa": 1.2, "kinetic_energy_and_motion": "Hf 80%, As 20%"}, {"frequency_cm-1": 100, "symmetry": "B1g", "allowed_in": "neither Raman nor infrared", "gruneisen_parameter": 1.6, "slope_cm-1_per_GPa": 1.2, "kinetic_energy_and_motion": "Hf 86%"}, {"frequency_cm-1": 111, "symmetry": "B2u", "allowed_in": "neither Raman nor infrared", "gruneisen_parameter": 1.5, "slope_cm-1_per_GPa": 1.2, "kinetic_energy_and_motion": "Hf 80%, As 20%"}, {"frequency_cm-1": 118, "symmetry": "E1g", "allowed_in": "Raman", "gruneisen_parameter": 2.0, "slope_cm-1_per_GPa": 1.8, "kinetic_energy_and_motion": "Hf 100%"}, {"frequency_cm-1": 153, "symmetry": "A1g", "allowed_in": "Raman", "gruneisen_parameter": 1.9, "slope_cm-1_per_GPa": 2.1, "kinetic_energy_and_motion": "Hf 100%"}, {"frequency_cm-1": 180, "symmetry": "E1u", "allowed_in": "infrared", "gruneisen_parameter": 1.63, "slope_cm-1_per_GPa": 2.2, "kinetic_energy_and_motion": "As 88%; stretches Hf–As"}, {"frequency_cm-1": 181, "symmetry": "E2g", "allowed_in": "Raman", "gruneisen_parameter": 1.68, "slope_cm-1_per_GPa": 2.3, "kinetic_energy_and_motion": "As 80%, Hf 20%; stretches Hf–As"}, {"frequency_cm-1": 207, "symmetry": "A2u", "allowed_in": "infrared", "gruneisen_parameter": 2.03, "slope_cm-1_per_GPa": 3.1, "kinetic_energy_and_motion": "As 76%, Hf 24%; stretches Hf–As"}, {"frequency_cm-1": 211, "symmetry": "B1g", "allowed_in": "neither Raman nor infrared", "gruneisen_parameter": 1.86, "slope_cm-1_per_GPa": 2.9, "kinetic_energy_and_motion": "As 86%; stretches Hf–As"}, {"frequency_cm-1": 236, "symmetry": "A2u", "allowed_in": "infrared", "gruneisen_parameter": 1.39, "slope_cm-1_per_GPa": 2.4, "kinetic_energy_and_motion": "As 95%; stretches Hf–As"}, {"frequency_cm-1": 237, "symmetry": "B2u", "allowed_in": "neither Raman nor infrared", "gruneisen_parameter": 1.6, "slope_cm-1_per_GPa": 2.8, "kinetic_energy_and_motion": "As 80%, Hf 20%; stretches Hf–As"}, {"frequency_cm-1": 244, "symmetry": "E1u", "allowed_in": "infrared", "gruneisen_parameter": 1.59, "slope_cm-1_per_GPa": 2.9, "kinetic_energy_and_motion": "As 82%, Hf 18%; stretches Hf–As"}, {"frequency_cm-1": 247, "symmetry": "E2u", "allowed_in": "neither Raman nor infrared", "gruneisen_parameter": 1.55, "slope_cm-1_per_GPa": 2.9, "kinetic_energy_and_motion": "As 81%, Hf 19%; stretches Hf–As"}], "bulk_modulus_GPa": 134, "percent_change_of_axes_for_1_percent_of_volume": {"a": 0.37, "c": 0.25}}, "ground_state": {"method": "r²SCAN", "program": "dft", "energy_above_hull_meV_per_atom": 0, "magnetic_order": "none"}, "notes_on_the_results": {"notes": ["If it's really a metal, free electrons largely hide the infrared lines.", "A separate calculation of its harmonic spectrum, by frozen waves, found no imaginary mode at its own wavevectors.", "The remaining notes are on the crystal's structure and ground state.", "Only estimates put some other structures of this formula higher, so one may still be lower. They rest partly on a stored DFT result in the DFT code's r²SCAN+rVV10, shifted by a fit to the scale of the DFT code's r²SCAN, and partly on a structure that a learned potential relaxed, and DFT didn't."]}, "run_times": {"this_property": ["r²SCAN relaxation in a fixed cell, 5 runs (8 atoms, 676 k-points): from 8 s (1 step) to 13 s (3 steps) on 16 vCPUs (AMD EPYC), summing to 49 s.", "r²SCAN DFPT Γ-point phonons with their ground state, 3 runs (8 atoms, 676 k-points): 6.5 to 9.8 min each on 16 vCPUs, summing to 23 min.", "Together these used 6.3 vCPU-hours."]}}